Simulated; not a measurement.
{"material": "TiZn₂ on GaP(001)", "family": "metallic compounds on III–V and II–VI semiconductors", "design": {"semiconductor": "GaP", "face": "(001)", "contact": "TiZn2"}, "name": "TiZn₂ on GaP(001)", "semiconductor": "GaP", "semiconductor_face": "(001)", "contact": "TiZn2", "contact_structure": "relaxed from COD 1527930", "contact_space_group": "P6_3/mmc", "spin": "none, so any magnetic order is left out", "terminating_element": null, "segregated_element": null, "method": "Periodic cells of alternating semiconductor and contact, each with two interfaces and its own orientation of the contact, which takes the strain. The learned potential PET-MAD chose each cell's endings and arrangement. Our DFT code then relaxed all but the semiconductor's middle in r²SCAN (PAW, 480 eV). A barrier joins r²SCAN's Fermi level to the bulk's HSE06 band edges through the electrostatic potential in that middle, with spin–orbit coupling in the valence edge. It and the interface energy are means of the cell's two interfaces. The interface energy is against the bulk semiconductor and the strained contact, whose strain energy is the learned potential's, at the chemical potentials given, which are in the middle of any range that is left free, and against the pure element for any added atoms. That with no reservoir has each cell at the potentials that favour it least, of those that the two crystals allow. A relaxation has settled once its forces are under 0.12 eV/Å and the next step promises under 0.03 eV, or once they are under 0.35 eV/Å and two steps have gained under 0.03 eV.", "check_against_measurements": {"summary": "This method failed its comparison with measurements on such contacts. Against 47 published barriers of cleanly laid contacts on III–V crystals, nearly all pure metals and two on an antimony-covered face, it was 0.30 eV off (root mean square), and 0.19 eV too low on average. The difference between two contacts on one crystal was 0.22 eV off, which is worse than the 0.17 eV of predicting none, though the difference between two semiconductors under one metal did beat that. These compounds, the ordered alloys and interface energies are unchecked. So these values are this method's, and aren't known to be a real contact's.", "properties": {}}, "notes": ["every interface is clean and at 0 K; the search lets the outer 3 to 4 Å of each crystal mix, which for a reactive metal can take up most or all of the contact, as that may be only 11 Å thick", "the search is short and can miss the lowest arrangement, and the barriers have no image lowering or band bending", "the k-mesh is shifted to leave out the zone's centre, so states at a band's very edge aren't sampled; a negative barrier means that the Fermi level lies in the band, and its size is rough", "VASP supplied the band edges' small steps from the k-mesh to the true extrema, and the spin–orbit shift"], "caution": "Some of these results are doubtful; see the notes after them.", "electron_barrier_eV": 1.16, "hole_barrier_eV": 1.07, "hse06_band_gap_eV": 2.23, "interface_energy_J_per_m2": 0.14, "interface_energy_with_no_reservoir_J_per_m2": 0.71, "values_are": "means over the cells", "cells_without_a_result": 0, "barrier_standard_error_eV": 0.14, "barrier_standard_error_is": "from the 0.14 eV by which such a contact's cells usually scatter", "chemical_potentials_against_the_elements_eV": {"Ga": -0.53, "P": -0.53, "Ti": -0.33, "Zn": -0.17}, "cells": [{"contact_face": "(10-10)", "contact_strains_percent": [2.6, -4.7], "area_angstrom2": 118.8, "formula": "Ga72P80Ti52Zn78", "electron_barrier_eV": 1.16, "hole_barrier_eV": 1.07, "interface_energy_J_per_m2": 0.14, "k_mesh": [4, 2, 1], "largest_force_eV_per_angstrom": 0.039, "relaxation_settled": true, "thickest_mixed_layer_angstrom": 3.9, "contact_atoms": 130, "contact_atoms_over_3.6_angstrom_from_the_semiconductors": 75, "structure_from_the_learned_potential": {"lattice_angstrom": [[7.707, 0.0, 0.0], [0.0, 15.415, 0.0], [-3.324, 4.929, 41.485]], "species": ["Zn", "Zn", "Zn", "Zn", "Zn", "Zn", "Zn", "Zn", "Zn", "Zn", "Zn", "P", "Zn", "Ti", "Ti", "Ti", "Ti", "Zn", "Zn", "Ga", "Ti", "P", "Ti", "Ti", "P", "Ti", "Ti", "Ti", "Zn", "Ti", "Zn", "P", "P", "P", "P", "Zn", "Ti", "Ti", "Ti", "P", "Zn", "Ga", "Ga", "Ga", "Ga", "Ga", "Ga", "Ga", "P", "P", "P", "P", "P", "P", "P", "P", "Ga", "Ga", "Ga", "Ga", "Ga", "Ga", "Ga", "Ga", "P", "P", "P", "P", "P", "P", "P", "P", "Ga", "Ga", "Ga", "Ga", "Ga", "Ga", "Ga", "Ga", "P", "P", "P", "P", "P", "P", "P", "P", "Ga", "Ga", "Ga", "Ga", "Ga", "Ga", "Ga", "Ga", "P", "P", "P", "P", "P", "P", "P", "P", "Ga", "Ga", "Ga", "Ga", "Ga", "Ga", "Ga", "Ga", "P", "P", "P", "P", "P", "P", "P", "P", "Ga", "Ga", "Ga", "Ga", "Ga", "Ga", "Ga", "Ga", "P", "P", "P", "P", "P", "P", "P", "P", "Ga", "Ga", "Ga", "Ga", "Ga", "Ga", "Ga", "Ga", "P", "P", "P", "P", "P", "P", "P", "P", "Ga", "Ga", "Ga", "Ga", "Ga", "Ga", "Ga", "Ga", "P", "P", "P", "P", "P", "P", "P", "P", "Ga", "Ga", "Ga", "Ga", "Ga", "Ga", "Ga", "Ga", "P", "Ti", "P", "Ti", "P", "Ti", "P", "P", "P", "Zn", "P", "P", "Ti", "Ti", "Zn", "Zn", "Ti", "Ti", "Ti", "Ti", "Zn", "Zn", "Ti", "Zn", "Ti", "Ti", "Ti", "Ti", "Zn", "Zn", "Zn", "Zn", "Zn", "Zn", "Zn", "Zn", "Zn", "Zn", "Zn", "Zn", "Zn", "Zn", "Zn", "Zn", "Zn", "Zn", "Ti", "Ti", "Ti", "Ti", "Ti", "Ti", "Zn", "Zn", "Zn", "Zn", "Zn", "Zn", "Ti", "Ti", "Ti", "Ti", "Ti", "Ti", "Zn", "Zn", "Zn", "Zn", "Zn", "Zn", "Zn", "Zn", "Zn", "Zn", "Zn", "Zn", "Zn", "Zn", "Zn", "Zn", "Zn", "Zn", "Ti", "Ti", "Ti", "Ti", "Ti", "Ti", "Zn", "Zn", "Zn", "Zn", "Zn", "Zn", "Ti", "Ti", "Ti", "Ti", "Ti", "Ti", "Zn", "Zn", "Zn", "Zn", "Zn", "Zn"], "cartesian_positions_angstrom": [[7.592, 13.145, -17.114], [3.767, 8.253, -17.045], [3.756, 2.817, -16.998], [7.648, 8.115, -16.986], [3.759, 13.108, -16.995], [7.608, 2.841, -16.936], [5.648, 11.714, -16.325], [5.625, 14.494, -16.299], [5.741, 1.41, -16.268], [5.79, 4.295, -16.193], [5.832, 6.715, -16.19], [3.275, 6.05, -16.064], [5.703, 9.358, -16.032], [0.395, 0.158, -15.568], [3.253, 0.225, -15.524], [3.224, 10.618, -15.479], [0.702, 5.544, -15.501], [1.869, 13.208, -15.443], [1.755, 2.55, -15.381], [1.725, 8.48, -15.29], [0.234, 10.894, -14.985], [6.857, 13.349, -14.512], [3.61, 4.343, -14.369], [4.063, 7.745, -14.276], [4.595, 2.153, -14.264], [7.176, 8.072, -14.174], [4.368, 12.854, -14.159], [6.943, 2.97, -14.067], [6.013, 5.575, -13.858], [5.735, 0.068, -13.705], [5.502, 10.304, -13.659], [1.366, 4.109, -13.535], [2.182, 11.689, -13.421], [0.28, 0.922, -13.234], [3.359, 14.829, -13.193], [1.752, 6.666, -13.189], [1.047, 13.998, -13.016], [2.573, 1.715, -12.916], [1.836, 9.328, -12.81], [5.64, 7.612, -12.473], [7.47, 11.344, -12.086], [4.142, 4.082, -11.826], [4.163, 11.566, -11.737], [7.315, 3.837, -11.572], [3.537, 7.586, -11.468], [0.075, 7.624, -11.454], [7.022, 0.048, -11.212], [4.499, 15.409, -11.194], [0.097, 13.355, -10.489], [0.104, 9.705, -10.338], [3.792, 2.061, -10.32], [3.77, 9.675, -10.3], [3.915, 13.398, -10.162], [-0.01, 5.699, -10.152], [3.818, 5.719, -10.112], [7.667, 1.99, -10.088], [5.812, 9.631, -8.976], [1.92, 13.462, -8.915], [5.875, 13.407, -8.896], [1.914, 9.697, -8.828], [1.931, 1.937, -8.819], [5.764, 5.804, -8.798], [5.729, 2.0, -8.791], [1.9, 5.715, -8.774], [5.791, 15.392, -7.546], [5.839, 11.517, -7.523], [1.932, 15.386, -7.532], [5.788, 7.757, -7.52], [1.925, 7.72, -7.516], [1.934, 11.591, -7.475], [5.727, 3.89, -7.432], [1.903, 3.823, -7.421], [3.884, 11.566, -6.142], [3.864, -0.017, -6.149], [3.824, 3.858, -6.082], [3.852, 7.718, -6.139], [0.022, 11.553, -6.113], [0.002, 0.006, -6.146], [-0.032, 3.848, -6.099], [0.006, 7.718, -6.133], [3.854, 13.488, -4.769], [3.854, 1.927, -4.769], [3.854, 5.781, -4.769], [3.854, 9.634, -4.769], [0.0, 13.488, -4.769], [0.0, 1.927, -4.769], [0.0, 5.781, -4.769], [0.0, 9.634, -4.769], [5.781, 9.634, -3.406], [5.781, 13.488, -3.406], [5.781, 1.927, -3.406], [5.781, 5.781, -3.406], [1.927, 9.634, -3.406], [1.927, 13.488, -3.406], [1.927, 1.927, -3.406], [1.927, 5.781, -3.406], [5.781, 11.561, -2.044], [5.781, 0.0, -2.044], [5.781, 3.854, -2.044], [5.781, 7.708, -2.044], [1.927, 11.561, -2.044], [1.927, 0.0, -2.044], [1.927, 3.854, -2.044], [1.927, 7.708, -2.044], [0.0, 7.708, -0.681], [0.0, 11.561, -0.681], [0.0, 0.0, -0.681], [0.0, 3.854, -0.681], [3.854, 7.708, -0.681], [3.854, 11.561, -0.681], [3.854, 0.0, -0.681], [3.854, 3.854, -0.681], [0.0, 9.634, 0.681], [0.0, 13.488, 0.681], [0.0, 1.927, 0.681], [0.0, 5.781, 0.681], [3.854, 9.634, 0.681], [3.854, 13.488, 0.681], [3.854, 1.927, 0.681], [3.854, 5.781, 0.681], [1.927, 5.781, 2.044], [1.927, 9.634, 2.044], [1.927, 13.488, 2.044], [1.927, 1.927, 2.044], [5.781, 5.781, 2.044], [5.781, 9.634, 2.044], [5.781, 13.488, 2.044], [5.781, 1.927, 2.044], [1.927, 7.708, 3.406], [1.927, 11.561, 3.406], [1.927, 0.0, 3.406], [1.927, 3.854, 3.406], [5.781, 7.708, 3.406], [5.781, 11.561, 3.406], [5.781, 0.0, 3.406], [5.781, 3.854, 3.406], [3.854, 3.854, 4.769], [3.854, 7.708, 4.769], [3.854, 11.561, 4.769], [3.854, 0.0, 4.769], [7.708, 3.854, 4.769], [7.708, 7.708, 4.769], [7.708, 11.561, 4.769], [7.708, 0.0, 4.769], [3.833, 5.787, 6.151], [3.845, 9.633, 6.171], [3.747, 13.48, 6.116], [3.823, 1.929, 6.134], [7.785, 5.778, 6.125], [7.799, 9.634, 6.107], [7.69, 13.497, 6.156], [7.727, 1.916, 6.135], [5.872, 9.631, 7.383], [5.686, 13.517, 7.396], [5.823, 5.833, 7.384], [5.776, 1.853, 7.44], [1.921, 1.901, 7.554], [1.882, 13.56, 7.599], [1.949, 5.801, 7.611], [1.933, 9.651, 7.629], [5.963, 3.89, 8.669], [5.79, 11.571, 8.714], [5.843, 7.726, 8.74], [5.475, 15.354, 8.788], [1.806, 0.058, 9.023], [2.098, 3.822, 8.975], [1.88, 11.64, 9.032], [1.815, 7.694, 9.043], [3.927, 10.785, 9.845], [3.974, 8.328, 10.013], [7.399, 15.306, 10.058], [0.03, 3.666, 10.175], [4.324, 3.473, 10.182], [7.477, 11.524, 10.287], [7.37, 7.958, 10.495], [3.713, 0.276, 10.588], [6.504, 1.838, 11.192], [2.203, 7.017, 11.53], [7.262, 13.565, 11.7], [2.308, 3.864, 11.724], [4.098, 5.531, 11.812], [1.925, 11.662, 11.852], [0.445, 5.388, 11.93], [4.54, 10.619, 12.156], [3.009, 13.908, 12.234], [6.894, 10.15, 12.341], [2.053, 9.226, 12.595], [2.131, 1.474, 12.663], [4.512, 2.386, 12.592], [4.685, 7.99, 12.72], [5.959, 0.103, 12.8], [6.091, 5.274, 12.891], [-0.005, 2.858, 12.914], [5.087, 12.85, 12.899], [7.665, 7.691, 13.046], [0.947, 14.766, 13.397], [2.38, 7.641, 14.262], [2.406, 12.677, 14.236], [3.656, 0.04, 14.199], [2.402, 3.093, 14.268], [3.777, 5.336, 14.297], [3.707, 10.317, 14.397], [0.905, 5.291, 14.404], [0.936, 10.388, 14.448], [6.218, 9.16, 14.866], [6.273, 1.339, 14.915], [6.148, 4.003, 14.989], [6.204, 14.335, 15.039], [6.187, 6.467, 15.074], [6.206, 11.55, 15.057], [4.293, 7.866, 15.761], [0.425, 12.942, 15.754], [4.276, 2.607, 15.732], [4.311, 12.93, 15.76], [0.414, 7.833, 15.826], [0.419, 2.778, 15.806], [2.368, 11.623, 16.584], [2.337, 1.369, 16.505], [2.366, 6.498, 16.567], [2.355, 9.141, 16.574], [2.358, 14.307, 16.37], [2.384, 4.036, 16.568], [4.799, 10.363, 17.264], [4.777, 0.12, 17.188], [4.79, 5.249, 17.234], [7.632, 10.378, 17.248], [7.648, 0.106, 17.145], [7.618, 5.288, 17.285], [6.214, 12.962, 17.29], [6.182, 2.673, 17.254], [6.192, 7.83, 17.312], [2.364, 10.382, 18.663], [2.351, 0.066, 18.564], [2.355, 5.26, 18.649], [0.941, 12.962, 18.68], [0.929, 2.668, 18.65], [0.933, 7.823, 18.72], [3.782, 12.956, 18.671], [3.773, 2.68, 18.68], [3.773, 7.819, 18.712], [6.21, 14.193, 19.373], [6.206, 3.904, 19.366], [6.213, 9.05, 19.412], [6.215, 11.732, 19.397], [6.21, 1.441, 19.342], [6.204, 6.593, 19.407], [0.432, 0.107, 20.103], [0.424, 5.249, 20.145], [0.439, 10.397, 20.162], [4.274, 0.112, 20.104], [4.279, 5.248, 20.146], [4.29, 10.394, 20.169], [2.36, 14.187, 20.881], [2.349, 3.899, 20.873], [2.36, 9.053, 20.941], [2.369, 11.729, 20.922], [2.351, 1.447, 20.851], [2.347, 6.591, 20.926], [4.795, 12.988, 21.595], [4.785, 2.664, 21.542], [4.784, 7.791, 21.598], [7.651, 12.955, 21.579], [7.618, 2.673, 21.563], [7.624, 7.828, 21.629], [6.201, 0.167, 21.625], [6.207, 5.234, 21.646], [6.232, 10.353, 21.66], [2.39, 12.974, 23.007], [2.319, 2.663, 22.948], [2.375, 7.825, 23.035], [0.932, 0.122, 22.993], [0.921, 5.217, 23.037], [0.945, 10.397, 23.155], [3.762, 0.128, 23.055], [3.779, 5.215, 23.029], [3.785, 10.392, 23.115], [6.203, 1.332, 23.793], [6.196, 6.422, 23.758], [6.163, 11.702, 23.627], [6.195, 14.344, 23.682], [6.226, 3.969, 23.719], [6.163, 9.078, 23.724]]}, "structure_relaxed_in_r2scan": {"lattice_angstrom": [[7.707, 0.0, 0.0], [0.0, 15.415, 0.0], [-3.32, 4.969, 41.516]], "species": ["Zn", "Zn", "Zn", "Zn", "Zn", "Zn", "Zn", "Zn", "Zn", "Zn", "Zn", "P", "Zn", "Ti", "Ti", "Ti", "Ti", "Zn", "Zn", "Ga", "Ti", "P", "Ti", "Ti", "P", "Ti", "Ti", "Ti", "Zn", "Ti", "Zn", "P", "P", "P", "P", "Zn", "Ti", "Ti", "Ti", "P", "Zn", "Ga", "Ga", "Ga", "Ga", "Ga", "Ga", "Ga", "P", "P", "P", "P", "P", "P", "P", "P", "Ga", "Ga", "Ga", "Ga", "Ga", "Ga", "Ga", "Ga", "P", "P", "P", "P", "P", "P", "P", "P", "Ga", "Ga", "Ga", "Ga", "Ga", "Ga", "Ga", "Ga", "P", "P", "P", "P", "P", "P", "P", "P", "Ga", "Ga", "Ga", "Ga", "Ga", "Ga", "Ga", "Ga", "P", "P", "P", "P", "P", "P", "P", "P", "Ga", "Ga", "Ga", "Ga", "Ga", "Ga", "Ga", "Ga", "P", "P", "P", "P", "P", "P", "P", "P", "Ga", "Ga", "Ga", "Ga", "Ga", "Ga", "Ga", "Ga", "P", "P", "P", "P", "P", "P", "P", "P", "Ga", "Ga", "Ga", "Ga", "Ga", "Ga", "Ga", "Ga", "P", "P", "P", "P", "P", "P", "P", "P", "Ga", "Ga", "Ga", "Ga", "Ga", "Ga", "Ga", "Ga", "P", "P", "P", "P", "P", "P", "P", "P", "Ga", "Ga", "Ga", "Ga", "Ga", "Ga", "Ga", "Ga", "P", "Ti", "P", "Ti", "P", "Ti", "P", "P", "P", "Zn", "P", "P", "Ti", "Ti", "Zn", "Zn", "Ti", "Ti", "Ti", "Ti", "Zn", "Zn", "Ti", "Zn", "Ti", "Ti", "Ti", "Ti", "Zn", "Zn", "Zn", "Zn", "Zn", "Zn", "Zn", "Zn", "Zn", "Zn", "Zn", "Zn", "Zn", "Zn", "Zn", "Zn", "Zn", "Zn", "Ti", "Ti", "Ti", "Ti", "Ti", "Ti", "Zn", "Zn", "Zn", "Zn", "Zn", "Zn", "Ti", "Ti", "Ti", "Ti", "Ti", "Ti", "Zn", "Zn", "Zn", "Zn", "Zn", "Zn", "Zn", "Zn", "Zn", "Zn", "Zn", "Zn", "Zn", "Zn", "Zn", "Zn", "Zn", "Zn", "Ti", "Ti", "Ti", "Ti", "Ti", "Ti", "Zn", "Zn", "Zn", "Zn", "Zn", "Zn", "Ti", "Ti", "Ti", "Ti", "Ti", "Ti", "Zn", "Zn", "Zn", "Zn", "Zn", "Zn"], "cartesian_positions_angstrom": [[7.588, 13.106, -17.142], [3.783, 8.219, -17.085], [3.741, 2.79, -17.026], [7.642, 8.091, -17.027], [3.762, 13.08, -17.027], [7.588, 2.814, -16.967], [5.643, 11.694, -16.326], [5.614, 14.471, -16.322], [5.721, 1.394, -16.303], [5.785, 4.273, -16.214], [5.822, 6.694, -16.194], [3.194, 6.093, -16.045], [5.714, 9.334, -16.061], [0.388, 0.146, -15.568], [3.246, 0.235, -15.507], [3.245, 10.558, -15.475], [0.645, 5.462, -15.503], [1.885, 13.182, -15.472], [1.708, 2.556, -15.4], [1.731, 8.396, -15.352], [0.231, 10.838, -15.026], [6.856, 13.372, -14.554], [3.578, 4.347, -14.422], [4.084, 7.768, -14.277], [4.612, 2.162, -14.326], [7.2, 8.062, -14.174], [4.372, 12.855, -14.163], [6.943, 2.94, -14.074], [5.996, 5.584, -13.818], [5.74, 0.089, -13.712], [5.497, 10.293, -13.685], [1.374, 4.104, -13.521], [2.188, 11.69, -13.489], [0.287, 0.941, -13.253], [3.391, 14.808, -13.208], [1.723, 6.645, -13.215], [1.077, 14.025, -13.041], [2.596, 1.678, -12.96], [1.907, 9.315, -12.94], [5.664, 7.672, -12.47], [7.467, 11.236, -12.146], [4.278, 4.083, -11.894], [4.163, 11.611, -11.731], [7.276, 3.83, -11.564], [3.545, 7.602, -11.496], [0.112, 7.67, -11.454], [7.043, 0.057, -11.233], [4.494, 15.424, -11.204], [0.092, 13.342, -10.519], [0.07, 9.713, -10.297], [3.785, 2.087, -10.349], [3.77, 9.691, -10.309], [3.924, 13.419, -10.138], [-0.001, 5.714, -10.172], [3.84, 5.714, -10.158], [7.643, 1.995, -10.075], [5.791, 9.63, -8.963], [1.915, 13.469, -8.931], [5.891, 13.412, -8.892], [1.916, 9.702, -8.84], [1.922, 1.945, -8.841], [5.769, 5.816, -8.82], [5.702, 1.999, -8.79], [1.916, 5.712, -8.812], [5.787, 15.393, -7.538], [5.83, 11.519, -7.511], [1.925, 15.394, -7.537], [5.785, 7.752, -7.511], [1.932, 7.714, -7.529], [1.931, 11.599, -7.48], [5.73, 3.9, -7.438], [1.907, 3.83, -7.437], [3.878, 11.569, -6.146], [3.856, -0.021, -6.156], [3.824, 3.86, -6.092], [3.848, 7.714, -6.146], [0.019, 11.553, -6.118], [0.001, 0.009, -6.151], [-0.029, 3.848, -6.111], [0.012, 7.717, -6.146], [3.854, 13.488, -4.769], [3.854, 1.927, -4.769], [3.854, 5.781, -4.769], [3.854, 9.634, -4.769], [0.0, 13.488, -4.769], [0.0, 1.927, -4.769], [0.0, 5.781, -4.769], [0.0, 9.634, -4.769], [5.781, 9.634, -3.406], [5.781, 13.488, -3.406], [5.781, 1.927, -3.406], [5.781, 5.781, -3.406], [1.927, 9.634, -3.406], [1.927, 13.488, -3.406], [1.927, 1.927, -3.406], [1.927, 5.781, -3.406], [5.781, 11.561, -2.044], [5.781, 0.0, -2.044], [5.781, 3.854, -2.044], [5.781, 7.708, -2.044], [1.927, 11.561, -2.044], [1.927, 0.0, -2.044], [1.927, 3.854, -2.044], [1.927, 7.708, -2.044], [0.0, 7.708, -0.681], [0.0, 11.561, -0.681], [0.0, 0.0, -0.681], [0.0, 3.854, -0.681], [3.854, 7.708, -0.681], [3.854, 11.561, -0.681], [3.854, 0.0, -0.681], [3.854, 3.854, -0.681], [0.0, 9.634, 0.681], [0.0, 13.488, 0.681], [0.0, 1.927, 0.681], [0.0, 5.781, 0.681], [3.854, 9.634, 0.681], [3.854, 13.488, 0.681], [3.854, 1.927, 0.681], [3.854, 5.781, 0.681], [1.927, 5.781, 2.044], [1.927, 9.634, 2.044], [1.927, 13.488, 2.044], [1.927, 1.927, 2.044], [5.781, 5.781, 2.044], [5.781, 9.634, 2.044], [5.781, 13.488, 2.044], [5.781, 1.927, 2.044], [1.927, 7.708, 3.406], [1.927, 11.561, 3.406], [1.927, 0.0, 3.406], [1.927, 3.854, 3.406], [5.781, 7.708, 3.406], [5.781, 11.561, 3.406], [5.781, 0.0, 3.406], [5.781, 3.854, 3.406], [3.854, 3.854, 4.769], [3.854, 7.708, 4.769], [3.854, 11.561, 4.769], [3.854, 0.0, 4.769], [7.708, 3.854, 4.769], [7.708, 7.708, 4.769], [7.708, 11.561, 4.769], [7.708, 0.0, 4.769], [3.841, 5.786, 6.145], [3.828, 9.63, 6.168], [3.759, 13.48, 6.109], [3.835, 1.928, 6.131], [7.781, 5.78, 6.127], [7.775, 9.632, 6.108], [7.703, 13.493, 6.158], [7.74, 1.916, 6.128], [5.848, 9.626, 7.402], [5.694, 13.493, 7.397], [5.823, 5.817, 7.397], [5.794, 1.847, 7.433], [1.932, 1.886, 7.553], [1.906, 13.544, 7.607], [1.956, 5.782, 7.603], [1.905, 9.644, 7.623], [5.966, 3.871, 8.681], [5.748, 11.566, 8.731], [5.826, 7.707, 8.772], [5.495, 15.344, 8.769], [1.86, 0.045, 9.027], [2.112, 3.812, 8.958], [1.866, 11.617, 9.018], [1.826, 7.686, 9.032], [3.891, 10.786, 9.907], [3.954, 8.313, 10.029], [7.431, 15.295, 10.032], [0.053, 3.659, 10.179], [4.291, 3.427, 10.161], [7.462, 11.513, 10.264], [7.353, 7.864, 10.538], [3.781, 0.37, 10.586], [6.554, 1.808, 11.214], [2.161, 7.041, 11.526], [7.305, 13.588, 11.699], [2.341, 3.902, 11.764], [4.069, 5.595, 11.833], [1.804, 11.705, 11.888], [0.438, 5.373, 11.924], [4.608, 10.598, 12.187], [3.002, 13.895, 12.24], [6.955, 10.07, 12.261], [1.978, 9.274, 12.541], [2.17, 1.477, 12.676], [4.55, 2.38, 12.586], [4.758, 7.992, 12.736], [6.027, 0.096, 12.815], [6.096, 5.341, 12.852], [0.037, 2.849, 12.934], [5.084, 12.855, 12.881], [7.683, 7.668, 13.098], [0.967, 14.838, 13.466], [2.397, 7.705, 14.239], [2.411, 12.717, 14.256], [3.664, 0.019, 14.192], [2.437, 3.072, 14.288], [3.785, 5.346, 14.265], [3.691, 10.334, 14.396], [0.924, 5.277, 14.382], [0.923, 10.417, 14.435], [6.228, 9.173, 14.853], [6.271, 1.346, 14.929], [6.151, 3.995, 14.938], [6.199, 14.334, 15.044], [6.182, 6.475, 15.06], [6.198, 11.572, 15.05], [4.297, 7.887, 15.76], [0.415, 12.939, 15.778], [4.289, 2.637, 15.774], [4.303, 12.937, 15.776], [0.417, 7.836, 15.842], [0.419, 2.788, 15.81], [2.357, 11.639, 16.6], [2.338, 1.372, 16.484], [2.374, 6.5, 16.553], [2.351, 9.158, 16.567], [2.336, 14.322, 16.365], [2.37, 4.047, 16.567], [4.834, 10.382, 17.253], [4.79, 0.114, 17.196], [4.807, 5.233, 17.217], [7.604, 10.382, 17.242], [7.615, 0.124, 17.166], [7.564, 5.321, 17.281], [6.207, 12.97, 17.305], [6.192, 2.682, 17.26], [6.189, 7.836, 17.304], [2.362, 10.38, 18.67], [2.344, 0.084, 18.566], [2.344, 5.267, 18.647], [0.958, 12.981, 18.695], [0.945, 2.658, 18.636], [0.95, 7.815, 18.719], [3.744, 12.953, 18.677], [3.751, 2.689, 18.706], [3.746, 7.829, 18.688], [6.205, 14.197, 19.387], [6.199, 3.911, 19.371], [6.202, 9.061, 19.411], [6.214, 11.732, 19.408], [6.207, 1.443, 19.353], [6.196, 6.6, 19.409], [0.429, 0.111, 20.112], [0.414, 5.252, 20.15], [0.431, 10.393, 20.167], [4.27, 0.107, 20.111], [4.274, 5.256, 20.149], [4.285, 10.4, 20.178], [2.356, 14.191, 20.891], [2.345, 3.91, 20.877], [2.349, 9.065, 20.947], [2.352, 11.726, 20.925], [2.352, 1.447, 20.855], [2.341, 6.597, 20.92], [4.809, 12.99, 21.621], [4.81, 2.661, 21.543], [4.8, 7.795, 21.608], [7.624, 12.966, 21.585], [7.596, 2.68, 21.592], [7.602, 7.832, 21.618], [6.197, 0.176, 21.642], [6.199, 5.236, 21.659], [6.225, 10.354, 21.668], [2.39, 12.958, 23.007], [2.328, 2.668, 22.956], [2.357, 7.827, 23.035], [0.96, 0.126, 23.0], [0.938, 5.242, 23.038], [0.929, 10.388, 23.225], [3.735, 0.133, 23.07], [3.74, 5.225, 23.03], [3.744, 10.4, 23.104], [6.208, 1.325, 23.838], [6.186, 6.432, 23.781], [6.143, 11.686, 23.646], [6.209, 14.342, 23.69], [6.225, 3.981, 23.748], [6.161, 9.068, 23.738]]}}], "notes_on_the_results": {"notes": ["in cell 1 the two interfaces together are rich in the semiconductor's anions, as the search could choose among a face's endings and add atoms; a real contact with fewer to draw on could have another barrier", "in its cell the two crystals have mixed, so the interface isn't abrupt: the barrier there is that of the mixed layer found, and not of the contact's own crystal and face, and the interface energy includes the heat of that reaction, as far as this thin cell and short search let it go", "the search could add or remove atoms at the chemical potentials given, as if from a reservoir, and the interface energy includes what that gained; had the two crystals been their only source, with pure elements left over, the same cells would give 0.71 J/m², or less if those elements reacted in turn"]}, "run_times": ["structure search with the learned potential PET-MAD (282 atoms): 1,665 s on 16 vCPUs (AMD EPYC).", "r²SCAN relaxation in our DFT code (282 atoms): 334 s on 60 vCPUs (AMD EPYC).", "r²SCAN single point in our DFT code (282 atoms): 820 s on 60 vCPUs (AMD EPYC)."]}